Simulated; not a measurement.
{"formula": "Ni3Sb5Te", "space_group": "P2/m", "property": "relaxed structure and formation energy", "method": {"name": "r²SCAN", "program": "dft", "known_error": "On compounds other than oxides and halides in our tests, it missed measured formation enthalpies by 0.06 eV per atom and volumes by 1.6% on average. Its competing phases and elements may have used any of our builds. Put on one zero, their energies agreed within 0.13 meV per atom in nine of ten, but about one magnetic run in fifty ended in another state."}, "notes": ["A learned potential took the relaxation's first steps, and DFT finished it. No distortion of lower symmetry was looked for, except any that an order of spins or orbitals brings, so the crystal may be unstable against one.", "The values with spin–orbit coupling rest on a further run, with no atom moved. All the others leave it out.", "The hull is built from a list of measured and predicted phases of these elements, in the same method. Most of those were relaxed by a learned potential and then loosely by DFT, which in a few left the potential's cell as it was.", "In our tests the cohesive energies of 22 transition metals missed by 0.4 eV per atom on average, and a compound carries its elements' errors in proportion.", "The states at the Fermi level are averaged over about 0.1 eV.", "A label such as Ni1 counts that element's sites, in the structure's order.", "The formation energy is relative to ferromagnetic fcc Ni, rhombohedral Sb and trigonal Te.", "Our list of phases has no other structure of this formula, so none was compared."], "structure": {"cell": {"a": 6.289, "b": 3.897, "c": 15.728, "beta": 90.13}, "sites": [["Ni", "1a", 0, 0, 0], ["Ni", "1h", 0.5, 0.5, 0.5], ["Ni", "2m", 0.0008, 0, 0.3332], ["Ni", "2n", 0.4981, 0.5, 0.8323], ["Sb", "2m", 0.361, 0, 0.591], ["Sb", "2m", 0.3619, 0, 0.9275], ["Sb", "2m", 0.3643, 0, 0.2615], ["Sb", "2n", 0.1401, 0.5, 0.4268], ["Sb", "2n", 0.1452, 0.5, 0.0913], ["Te", "2n", 0.1357, 0.5, 0.7606]], "relaxed_in": "r²SCAN", "before_relaxation": {"source": "a guess, made by putting other elements into another crystal's structure, and relaxing or resizing it with learned potentials", "space_group": "P2/m", "cell": {"a": 6.328, "b": 3.882, "c": 15.611, "beta": 90.12}, "sites": [["Ni", "1a", 0, 0, 0], ["Ni", "1h", 0.5, 0.5, 0.5], ["Ni", "2m", 0.0032, 0, 0.3336], ["Ni", "2n", 0.4967, 0.5, 0.8328], ["Sb", "2m", 0.3582, 0, 0.5911], ["Sb", "2m", 0.36, 0, 0.9279], ["Sb", "2m", 0.3653, 0, 0.2608], ["Sb", "2n", 0.1421, 0.5, 0.4273], ["Sb", "2n", 0.1459, 0.5, 0.0919], ["Te", "2n", 0.1346, 0.5, 0.76]]}}, "values": {"formation_energy_eV_per_atom": -0.2, "energy_above_hull_meV_per_atom": 7, "cohesive_energy_eV_per_atom": 3.42, "band_gap_eV": 0.0, "states_at_fermi_level_per_eV_per_atom": 0.4, "unenhanced_sommerfeld_coefficient_mJ_per_K2_per_mol_of_atoms": 0.95, "density_g_per_cm3": 7.86, "volume_Å3_per_atom": 21.42, "magnetic_order": "none", "formation_energy_with_spin_orbit_eV_per_atom": -0.196, "band_gap_with_spin_orbit_eV": 0.0, "states_at_fermi_level_with_spin_orbit_per_eV_per_atom": 0.41, "dimensions_of_bonding": 3, "is_polar": false, "nearest_neighbours_Å": {"Ni–Sb": 2.54, "Ni–Te": 2.54}, "neighbours": {"Ni1 and Ni2": "6 Sb at 2.54 to 2.59 Å [octahedron, angles 81 to 99°]", "Ni3": "4 Sb (1 at 2.55, 1 at 2.57 and 2 at 2.59 Å) and 2 Te at 2.59 Å", "Ni4": "1 Te at 2.54 Å and 5 Sb (1 at 2.54, 2 at 2.59 and 2 at 2.60 Å)", "Sb1, Sb2, Sb3 and Sb4": "3 Ni at 2.54 to 2.60 Å and 1 Sb at 2.86 to 2.90 Å", "Sb5": "3 Ni (1 at 2.54 and 2 at 2.59 Å) and 1 Te at 2.93 Å", "Te": "3 Ni (1 at 2.54 and 2 at 2.59 Å) and 1 Sb at 2.93 Å [TeNi₃Sb tetrahedron, angles 98 to 123°]"}, "shortest_distances_of_other_pairs_Å": {"Ni–Ni": 3.9}, "lowest_mixture_of_other_formulas": [{"formula": "NiSb2", "space_group": "Pnnm", "share_of_atoms": 0.744, "formation_energy_eV_per_atom": -0.193, "structure_is_from": "the Materials Project"}, {"formula": "Ni2SbTe2", "space_group": "P6_3/mmc", "share_of_atoms": 0.214, "formation_energy_eV_per_atom": -0.272, "structure_is_from": "the Materials Project"}, {"formula": "Sb2Te3", "space_group": "R-3m", "share_of_atoms": 0.043, "formation_energy_eV_per_atom": -0.126, "structure_is_from": "the Materials Project"}], "energy_above_that_mixture_meV_per_atom": 7}, "notes_on_the_results": {"notes": ["The relaxed crystal is itself among the listed phases, one built by analogy with a form of Ni₃SnSb₅.", "No lower state came from starting with parallel or opposed spins."]}, "run_times": {"relaxation_and_ground_state": ["The learned potential PET-OMat, first guess at the structure, which DFT may not use (18 atoms): 9 s on 4 vCPUs (AMD EPYC).", "r²SCAN single point (18 atoms, 24 k-points, spin-polarised): 45 s on 4 vCPUs (Intel Xeon).", "r²SCAN single point, 12 runs: from 18 s (18 atoms, 96 k-points, spin-polarised, light settings) to 57 s (36 atoms, 48 k-points, spin-polarised, light settings) on 16 vCPUs, summing to 6.0 min.", "r²SCAN relaxation, 2 runs (18 atoms): 32 s (96 k-points, 7 steps) and 52 s (224 k-points, 5 steps) on 16 vCPUs (Intel Xeon).", "r²SCAN single point with band energies (18 atoms, 120 k-points, bands at 179 k-points): 76 s on 16 vCPUs (Intel Xeon).", "r²SCAN single point with density of states (18 atoms, 70 k-points, 560-point k-mesh for the density of states): 28 s on 16 vCPUs (Intel Xeon).", "r²SCAN+SOC single point with density of states (18 atoms, 70 k-points, 560-point k-mesh for the density of states): 3.7 min on 16 vCPUs (Intel Xeon).", "Together these used 3.5 vCPU-hours."]}}